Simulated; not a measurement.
{"formula": "KSrCrO4", "space_group": "Pnma", "property": "band gap and magnetic moments under pressure", "method": {"name": "r²SCAN+U (U = 1 eV on Cr), from cells of slightly less and more volume with the shape and atoms relaxed, at 0 K", "program": "dft", "known_error": "In our tests of r²SCAN on nine mostly stiff crystals without moments, the gap's dE/d ln V was on average 1.0 eV from the measured one and its dE/dP 7 meV per GPa, though a soft crystal's error per GPa can be many times that, and those tests say nothing of a magnet's slopes."}, "notes": ["The remaining notes are on the crystal's structure and ground state.", "r²SCAN+U can choose the wrong magnetic order, or give one to a crystal that really has none."], "caution": "Some of these results are doubtful; see the notes after them.", "values": {"gap_slope_with_pressure_meV_per_GPa": -10.5, "gap_slope_with_log_volume_eV": 0.63, "least_direct_gap_slope_with_log_volume_eV": 0.63, "log_moment_slope_with_log_volume": 0.12, "hydrostatic_bulk_modulus_GPa": 60.4}, "structure": {"cell": {"a": 7.418, "b": 5.746, "c": 9.977}, "sites": [["K", "4c", 0.1517, 0.25, 0.0801], ["Sr", "4c", 0.4973, 0.25, 0.8026], ["Cr", "4c", 0.2234, 0.25, 0.4173], ["O", "4c", 0.3111, 0.25, 0.5755], ["O", "4c", 0.4984, 0.25, 0.0637], ["O", "8d", 0.2091, 0.5102, 0.8309]], "relaxed_in": "r²SCAN+U (U = 1 eV on Cr)", "starting_structure": "a calculated one from the Materials Cloud three-dimensional crystals database, as copied in the data set Massive Atomic Diversity"}, "ground_state": {"method": "r²SCAN+U", "program": "dft", "energy_above_hull_meV_per_atom": 6, "band_gap_eV": 0.34, "magnetic_order": "ferromagnetic", "kind_of_order_is_decided_in_this_method": false}, "notes_on_the_results": {"notes": ["With 1% less and more volume (steps of 0.01 in ln V), and the shape and atoms relaxed, in the same magnetic order, the pressure changes by +0.62 and −0.59 GPa, which is a bulk modulus of 60.4 GPa. Each 1% of volume changes a by 0.29%, b by 0.42% and c by 0.29%.", "The r²SCAN+U gap changes by −6 meV when squeezed and by +6 meV when stretched, so dE/d ln V is 0.63 eV and dE/dP is −10.5 meV per GPa.", "The gap stays direct, so the least direct gap has nearly the same slope.", "The integral of the spin density's size, which is 0.18 μB per atom, changes by −0.13% when squeezed and by +0.12% when stretched, so d ln m/d ln V is 0.12. The net moment doesn't change.", "In this method a strain lowers the structure's energy, so it is mechanically unstable, and these results are for it with its symmetry kept.", "A slope of under 1 eV in the volume is within the method's error, so even its sign is unsure.", "The remaining notes are on the crystal's structure and ground state.", "The crystal lies 6 meV per atom above another structure of this formula, one built by analogy with a form of KSrVO₄, in space group P2_12_12_1.", "The magnetic order is undecided, since the lowest states are too close to rank with confidence.", "The gap depends on the order: in r²SCAN+U and on the same k-points, another state, with opposed spins and no net moment, has a gap that is 0.31 eV wider.", "In our tests on oxides of tetravalent or pentavalent Cr, so narrow a gap in r²SCAN with a U was typically a quarter of HSE06's. So it may be several times too narrow, though the only one that we could set against measurement was too wide."]}, "run_times": {"this_property": ["r²SCAN+U relaxation in a fixed cell, 6 runs (28 atoms, 90 k-points, spin-polarised): from 28 s (1 step) to 64 s (6 steps) on 16 vCPUs (AMD EPYC), summing to 5.0 min.", "r²SCAN+U single point with band energies, 3 runs (28 atoms, 90 k-points, bands at 52 k-points, spin-polarised): 32 to 37 s each on 16 vCPUs (AMD EPYC), summing to 1.7 min.", "Together these used 1.8 vCPU-hours."]}}